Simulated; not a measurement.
{"formula": "Ag4Au4In", "space_group": "I4/mmm", "property": "optical response and colour of a metal", "method": {"name": "r²SCAN", "program": "dft", "known_error": "In our tests on 21 metals, its reflectance near 633 nm missed the measured one by 4 percentage points in the median, but by 19 to 28 in copper, TiN and AuAl₂, and in an earlier test by 38 in VN."}, "notes": ["The spectrum is that of independent particles, without local fields or spin–orbit coupling. The free electrons' damping isn't calculated, but taken as 0.1 eV. The transitions between bands are smeared by 0.1 eV, and their lifetimes, which would smooth peaks and dips, are left out.", "A reflectance is a flat surface's at normal incidence, and the colour is that of its mirror reflection in daylight. They and ε are means over polarisations. The film is free-standing and has that mean ε, and the sunlight is AM1.5G. The sphere is far smaller than the wavelength, and a value for a range is a mean over photon energy.", "r²SCAN puts the filled d bands of Ag and Au too high, so any transitions from them begin too low, in a true metal by some tenths of an eV.", "The lowest plasmon is taken as the first energy at which ε₁ rises through zero with an ε₂ under 2, or under 5 if that zero is sharp."], "values": {"unscreened_plasma_energy_of_free_electrons_eV": 7.63, "polarisation_of_plasmon_and_onset": "none, as they are those of the mean ε", "lowest_plasmon_eV": null, "interband_onset_eV": null, "reflectance_percent": {"450 nm": 59, "550 nm": 83, "633 nm": 89, "650 nm": 90}, "permittivity_at_633_nm": {"ε1": -17, "ε2": 4.2}, "interband_ε2": {"0.5 eV": 116, "0.75 eV": 37, "1 eV": 20, "1.25 eV": 8.8, "1.5 eV": 5.7, "2 eV": 3.4, "3 eV": 4.7, "5 eV": 4.0}, "plasmonic_quality_−ε1/ε2_at_633_nm": 4.0, "colour_CIELAB": {"L*": 93, "a*": -1, "b*": 18, "C*": 18}, "sunlight_absorbed_by_an_opaque_piece_percent": 16, "daylight_through_a_10_nm_film_percent": 50, "width_of_hyperbolic_range_eV": 0.0, "absorption_of_a_small_sphere_in_water_um2_per_um3": {"400 to 700 nm": 34, "700 to 1350 nm": 1.0}, "mean_interband_ε2_from_800_to_2500_nm": 28}, "structure": {"cell": {"a": 8.843, "c": 4.104}, "sites": [["Ag", "8i", 0.3363, 0, 0], ["Au", "8h", 0.3319, 0.3319, 0], ["In", "2a", 0, 0, 0]], "relaxed_in": "r²SCAN", "starting_structure": "a calculated one from the Alexandria database"}, "ground_state": {"method": "r²SCAN", "program": "dft", "energy_above_hull_meV_per_atom": 20, "magnetic_order": "none"}, "notes_on_the_results": {"notes": ["The mean ε₁ first rises through zero at 6.13 eV, but with an ε₂ of 3.4 that is too damped to count as a plasmon. With such a loss a zero counts only if its width is under a fifth of its energy, and this one's width is more than that energy. The mean ε has no plasmon up to 23 eV.", "Up to 8 eV, the mean ε₂ of the transitions between bands has a local peak of 6.3 at 3.5 eV. It is already over 1 at 0.3 eV, the lowest energy that is looked at, so no onset is given.", "Between 0.5 and 5 eV, a small sphere of it in water absorbs with its most prominent peak at 2.86 eV, where its cross-section for each volume is 67 μm² per μm³ and ε is −3.7 + 4.5i. By 5 eV that cross-section has risen further, to 92. The sphere's plasmon needs ε₁ near −3.5 and a small ε₂.", "From 6.50 eV to 6.72 eV, ε₁ is negative for one polarisation and positive for another, and that is the widest of several such stretches. But to count as hyperbolic it has to be larger in size than ε₂ in both, and no such range is 0.05 eV wide. Within that stretch it comes nearest at 6.57 eV, where ε is 0.09 + 3.5i across c and −0.09 + 3.5i along c."]}, "run_times": {"this_property": ["r²SCAN single point with independent-particle optics (9 atoms, 375 k-points, 134 bands, k·p interpolation between the k-points): 77 s on 4 vCPUs (AMD EPYC)."]}}